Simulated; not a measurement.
{"formula": "NaNbTe2", "space_group": "P6_3/mmc", "property": "electric field gradients and quadrupole couplings", "method": {"name": "r²SCAN+rVV10", "program": "dft", "known_error": "In our tests on 74 crystals, 83 quadrupole couplings of various elements lay typically 10% from the measured ones, and within 25% four times in five, though small ones can be far off."}, "notes": ["The gradients are for atoms at rest. Vzz is the tensor's principal value of largest size. A coupling is the size of eQVzz/h, for the isotope's tabulated quadrupole moment Q (Stone, IAEA, INDC(NDS)-0833, 2021).", "Spin–orbit coupling is left out, which can move the gradients at and beside Te. In our tests it moved some heavy elements' by next to nothing, and Bi's in Bi₂Se₃ by over half.", "The remaining notes are on the crystal's structure and ground state.", "Without spin–orbit coupling, a narrow gap in r²SCAN+rVV10 of a compound of Sb, Te, Hg or Tl can be too wide as well as too narrow."], "structure": {"cell": {"a": 3.801, "c": 16.023}, "sites": [["Na", "2a", 0, 0, 0], ["Nb", "2b", 0, 0, 0.25], ["Te", "4f", "1/3", "2/3", 0.1401]], "relaxed_in": "r²SCAN+rVV10", "starting_structure": "a calculated one from the Alexandria database"}, "values": {"sites": {"Na": {"Vzz_1e21_V_per_m2": -0.41, "asymmetry": 0.0, "Vzz_axis": "along c", "isotope": "23Na", "quadrupole_coupling_size_MHz": 1.04, "highest_NQR_line_MHz": 0.52}, "Nb": {"Vzz_1e21_V_per_m2": -4.87, "asymmetry": 0.0, "isotope": "93Nb", "quadrupole_coupling_size_MHz": 37.7, "highest_NQR_line_MHz": 6.28}, "Te": {"Vzz_1e21_V_per_m2": -4.86, "asymmetry": 0.0}}}, "ground_state": {"method": "r²SCAN+rVV10", "program": "dft", "energy_above_hull_meV_per_atom": 4, "magnetic_order": "none"}, "run_times": {"this_property": ["r²SCAN+rVV10 single point with electric field gradients (8 atoms, 300 k-points): 24 s on 4 vCPUs (Intel Xeon)."]}}